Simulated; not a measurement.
{"formula": "Zn7P10", "space_group": "Fdd2", "property": "spontaneous polarisation and its reversal", "method": {"name": "r²SCAN, by the Berry phase along a path from a relaxed non-polar structure, at 0 K", "program": "The DFT code, with our own scripts for that structure, the path, the branch and the barrier", "known_error": "In our tests on 22 ferroelectric phases, the polarisation at 0 K was typically 28% from the one measured at finite temperature and usually too high, by half or more in all five with barriers under 5 meV per atom. At worst it was 6.6 times the measured one in SrBi₂Ta₂O₉ and 3.5 times in Sn₂P₂S₆, or 1.9 and 2.3 times other published values, which we took up only after seeing those misses. No measurement tests the barrier or the field."}, "notes": ["The polarisation is the change from the reference, a non-polar structure halfway to the reversed crystal, on the one branch that the Berry phase follows over 7 points of a path from there to the crystal, which are interpolated and not relaxed. It is the charge that this route carries, and one that moves other atoms, or turns whole molecules, can give another size or the opposite sign.", "The reference was relaxed with its symmetry held, and is given with its own axes, origin and order of sites.", "The reference is the top of the path. Another route could be easier.", "The ideal field comes from the path's steepest slope of the energy against the polarisation, with the whole crystal turning over at once. Real crystals switch at far lower fields, by moving the walls between domains, if they don't break down first.", "The search went on to far references, which take a large shear, or a shift of over 1.2 Å for some atom or 0.56 Å as a root mean square.", "Of six far references that were found, DFT was given only the two that a learned potential, PET-OMat, chose after relaxing each itself. No value here is the potential's.", "References were sought only in the crystal's primitive cell. An antipolar order that needs a larger cell wasn't tried, and could lie far lower, even below the crystal.", "The remaining notes are on the crystal's structure and ground state.", "The gap in r²SCAN is typically 20 to 30% too narrow, by our tests."], "structure": {"cell": {"a": 21.507, "b": 26.074, "c": 4.36}, "sites": [["Zn", "8a", 0, 0, 0], ["Zn", "16b", 0.0002, 0.2019, 0.4709], ["Zn", "16b", 0.1117, 0.2896, 0.6666], ["Zn", "16b", 0.1204, 0.4226, 0.2698], ["P", "16b", 0.036, 0.1376, 0.821], ["P", "16b", 0.0416, 0.0611, 0.6375], ["P", "16b", 0.0439, 0.4402, 0.8615], ["P", "16b", 0.0497, 0.3696, 0.5967], ["P", "16b", 0.0798, 0.2482, 0.2149]], "relaxed_in": "r²SCAN", "starting_structure": "a calculated one from the Materials Cloud three-dimensional crystals database, as copied in the data set Massive Atomic Diversity"}, "values": {"spontaneous_polarisation_μC_per_cm2": 23.6, "switching_barrier_upper_bound_meV_per_atom": 22.4, "polar_well_depth_upper_bound_meV_per_atom": 22.4, "ideal_switching_field_upper_bound_MV_per_cm": 14.9, "its_components_along_the_axes_μC_per_cm2": {"c": 23.6}, "quanta_between_branches_μC_per_cm2": {"c": 11.4}, "shifts_along_the_polarisation_Å": {"Zn1": 0.1, "Zn2": -0.02, "Zn3": 0.59, "Zn4": 0.43, "P1": -0.01, "P2": 0.09, "P3": 0.12, "P4": -0.14, "P5": -0.05}, "reference_band_gap_eV": 1.41, "reference_energy_above_the_crystal_meV_per_atom": 22.4, "reference_structure": {"space_group": "Fddd", "origin_choice": 2, "cell": {"a": 4.486, "b": 21.62, "c": 26.023}, "sites": [["Zn", "8a", 0.125, 0.125, 0.125], ["Zn", "16g", 0.125, 0.125, 0.4239], ["Zn", "32h", 0.0708, 0.0012, 0.316], ["P", "16f", 0.125, 0.2987, 0.125], ["P", "32h", 0.0166, 0.3329, 0.8137], ["P", "32h", 0.0271, 0.3356, 0.5112]]}}, "ground_state": {"method": "r²SCAN", "program": "dft", "energy_above_hull_meV_per_atom": 71, "magnetic_order": "none"}, "notes_on_the_results": {"notes": ["The shifts of the crystal's sites run from the reference to the crystal, and are measured from the mean of the P atoms. The largest shift in any direction is 0.82 Å, of Zn.", "The path has a gap at every point that was calculated.", "A far one, in space group P-1, lies 145 meV per atom above the crystal. It gives no polarisation, since it has no gap, or one under 0.15 eV, in r²SCAN (whose gaps are usually too narrow).", "A far one, in space group C2/m, lies 174 meV per atom above the crystal. It gives no polarisation, since it has no gap, or one under 0.15 eV, in r²SCAN (whose gaps are usually too narrow)."]}, "run_times": {"this_property": ["r²SCAN relaxation, 5 runs (34 atoms): from 18 s (24 k-points, 7 steps) to 70 s (20 k-points, 18 steps) on 16 vCPUs (AMD EPYC), summing to 3.9 min.", "r²SCAN single point, 3 runs (34 atoms): from 13 s (81 k-points) to 60 s (180 k-points) on 16 vCPUs, summing to 1.7 min.", "r²SCAN single point with band energies, 3 runs (34 atoms, 20 k-points): from 13 s (bands at 15 k-points) to 22 s (bands at 51 k-points) on 16 vCPUs (AMD EPYC), summing to 54 s.", "r²SCAN single point with Berry-phase polarisation, 7 runs (34 atoms, 6×6×6 k-mesh): 5.0 to 7.2 min each on 16 vCPUs (AMD EPYC), summing to 43 min.", "The learned potential PET-OMat, screening of polarisation-switching paths (34 atoms, 6 paths): 66 s on 4 vCPUs (AMD EPYC).", "Together these used 13 vCPU-hours."]}}